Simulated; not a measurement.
{"formula": "Cu2SiTe3", "space_group": "Cc", "property": "second-order optical susceptibility", "method": {"name": "r²SCAN perturbation theory to third order, for the electrons at low frequency with the ions held, on the structure from r²SCAN+rVV10", "program": "The DFT code, with our own scripts for the figures over directions", "known_error": "The error of these figures isn't known, since our tests against measurement counted no such run."}, "notes": ["The response has local fields but no excitons, and keeps r²SCAN's own gap, which is about 0.5 eV on its k-mesh, though a mesh can miss the band edges.", "Copper's filled 3d levels lie too high in r²SCAN, which often makes the gap far too narrow, so the electrons' response may be several times too large.", "If spin–orbit coupling, which this response leaves out, makes the real gap narrower than r²SCAN's is without it, the electrons' response is probably larger, and if it closes or inverts the gap these values don't hold.", "The remaining notes are on the crystal's structure and ground state.", "The ground state's two gaps alone don't show whether spin–orbit coupling has inverted the bands.", "r²SCAN+rVV10 puts Cu's and Ag's filled d levels too high, so such a compound's gap is typically 0.6 to 1.1 eV too narrow, and can close.", "With spin–orbit coupling a gap in r²SCAN+rVV10 is usually too narrow, unless the bands are inverted, so it needn't be nearer the real one than the gap without."], "caution": "Some of these results are doubtful; see the notes after them.", "values": {"powder_d_pm_per_V": null, "largest_d_with_pump_and_harmonic_polarised_alike_pm_per_V": null}, "structure": {"cell": {"a": 7.191, "b": 12.532, "c": 7.208, "beta": 108.97}, "sites": [["Cu", "4a", 0, 0.0851, 0], ["Cu", "4a", 0.0127, 0.2534, 0.5045], ["Si", "4a", 0.0219, 0.415, 0.0201], ["Te", "4a", 0.3799, 0.084, 0.1345], ["Te", "4a", 0.3858, 0.2481, 0.6329], ["Te", "4a", 0.391, 0.4151, 0.1265]], "relaxed_in": "r²SCAN+rVV10", "starting_structure": "a calculated one from the Materials Project"}, "ground_state": {"method": "r²SCAN+rVV10", "program": "dft", "energy_above_hull_meV_per_atom": 21, "magnetic_order": "none"}, "notes_on_the_results": {"notes": ["This run failed a check, so its figures are only in these notes, as calculated, and aren't given as values. In r²SCAN+rVV10 the least direct gap is only 0.52 eV, under our limit of 0.7 eV, below which a response of third order depends strongly on the gap, and may not be converged.", "d = χ⁽²⁾/2 in pm/V, with x along a, y along b and z normal to both: d₃₃ = −457, d₃₂ = +448, d₁₂ = −404, d₃₁ = +345, d₁₁ = +331, d₁₃ = −32.8, and symmetry gives the rest.", "Kurtz and Perry's root mean square over orientations, as for a powder, is 467 pm/V. With the pump and its harmonic polarised alike, d reaches 722 pm/V, at θ = 66° from z and φ = 119° from x.", "The electrons' refractive index at low frequency is 3.640 for light polarised at θ = 79° from z and φ = 0° from x; 3.722 along b; 4.017 at θ = 11° from z and φ = 180° from x (x lies along a, and z is normal to a and b). Miller's ratio, the powder's d over the cube of the mean susceptibility of 13.4, is 0.194 pm/V. The run bounds its own numerical error at 1.75 pm/V in an entry of d.", "The remaining notes are on the crystal's structure and ground state.", "Only estimates put some other structures of this formula higher, so one may still be lower. They rest on stored DFT results in the DFT code's r²SCAN, shifted by a fit to the scale of the DFT code's r²SCAN+rVV10. Only the shift depends on structures that a learned potential relaxed."]}, "run_times": {"this_property": ["r²SCAN DFPT Raman tensors and χ⁽²⁾ with their ground state (12 atoms, 4×4×4 k-mesh, 360-point k-mesh for the density and further k-points of its own for the field's response): 1.8 h on 16 vCPUs (Intel Xeon)."]}}